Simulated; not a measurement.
{"molecule": "CoCl(CO)3", "what": "The cross section and rate for the ionisation of tricarbonylchlorocobalt by electrons, with its polarisability, in the gas", "formula": "C3ClCoO3", "ligands": {"CO": "carbonyl"}, "about": "Each species is calculated as one molecule in vacuum, in its lowest form found. Molecules are chosen to fill series, and some have never been made.", "series": ["The ions of MCl(CO)3, in the gas", "The ions of Co(CO)3X, in the gas", "The ions of CoCl(CO)ₙ, in the gas"], "method": {"structure": "The lowest form found of the neutral, a triplet, from starts that the learned potential OrbMol-v2 proposed. It was relaxed in ωB97X-D3(BJ), in PySCF.", "cross_section": "The binary-encounter-Bethe (BEB) model of Kim and Rudd (Phys. Rev. A 50, 3954), a formula with no fitted constant, on the binding and kinetic energies of Hartree–Fock orbitals from PySCF 2.15.1. Those are in def2-TZVP. The level with the largest share (71%) of the orbital that ωB97X-D3(BJ)'s ion lacks is moved to ωB97M-V's vertical ionisation energy, as is any that lies above that, and the others keep Hartree–Fock's energies, which are often too deep. The rates depend strongly on those levels, so they're rougher than the peak. It's the total over all the ions that a collision gives, but leaves out excitation followed by autoionisation. Orbitals of like energies are listed together. Atoms beyond Ne have that basis uncontracted, and SBKJC core potentials, after Huo and Kim (Chem. Phys. Lett. 319, 576). Ionisation from those cores is left out.", "on_G₀W₀'s_levels": "The same sum, on ωB97X-D3(BJ)'s orbitals in that basis, with their binding energies from PySCF's G₀W₀ (density-fitted, by analytic continuation), and with no level moved. Each estimates a band of the photoelectron spectrum, without spin–orbit coupling, though beyond about 20 eV a real band often breaks up into satellites. Levels that DFT puts deeper than 40 eV only keep DFT's energies, and are marked so. A level's make-up is Löwdin's, in the free atoms' orbitals. Each spin has levels of its own, which only roughly stand for the ion's multiplets.", "dipole_and_polarisability": "ωB97M-V without its VV10 term, in PySCF, with all electrons in x2c-TZVPPall and diffuse functions. The polarisability is the electronic part alone, from the dipole in small static fields."}, "checks_against_measurements": ["On 1 measured peak cross section of a transition metal's compound, BEB on Hartree–Fock's levels is off by 0.30 Å² (2.0%), but that is too few to judge. BEB on G₀W₀'s levels is off by 9.7%.", "The rates, and the cross sections away from the peak, aren't checked.", "On 23 measured first photoelectron bands of transition metals' compounds (mostly closed shells), G₀W₀ is off by a mean of 0.25 eV (2.6%) and at most 0.7 eV, which passes the limit of 5% that was set beforehand. Their deeper levels aren't checked.", "On 16 measured polarisabilities (of hydrides, halides, three metallocenes and OsO4), ωB97M-V is off by a mean of 0.31 Å³ (3.6%), which passes the limit of 6% that was set beforehand, as do its trends. It had no case like this one, so this counts as unchecked."], "doubts": ["Some of these results are doubtful; see the notes after them."], "vertical_ionisation_energy_eV": {"ωB97M-V": 8.83, "PBE0-D3(BJ)": 8.9, "r²SCAN-D4": 9.14, "B2GP-PLYP-D3(BJ)": 9.49, "CCSD(T)": 8.94}, "Hartree–Fock_orbitals_[binding_eV,kinetic_eV,electrons]": [[7.3, 58.1, 1, "moved to the ionisation energy"], [11.1, 31.2, 4], [11.9, 36.6, 1], [12.5, 28.4, 1], [14.6, 181.7, 2], [15.3, 106.5, 2], [17.4, 139.1, 2], [17.8, 78.9, 1], [17.9, 52.2, 3], [18.1, 58.6, 3], [18.8, 55.4, 4], [18.9, 117.2, 3], [19.0, 54.0, 1], [19.9, 46.8, 1], [20.0, 105.4, 1], [20.9, 152.4, 2], [22.9, 83.3, 2], [23.0, 69.3, 3], [23.4, 63.2, 1], [27.6, 15.1, 1], [27.8, 17.0, 1], [42.2, 78.4, 6], [77.6, 113.5, 3], [87.2, 116.4, 3], [121.6, 60.0, 1], [129.6, 61.0, 1], [310.3, 436.1, 6], [563.2, 794.4, 6]], "BEB_cross_section_Å²": {"10 eV": 0.0692, "12 eV": 0.387, "15 eV": 1.41, "20 eV": 3.26, "30 eV": 7.15, "50 eV": 11.1, "70 eV": 12.4, "100 eV": 12.8, "200 eV": 11.2, "500 eV": 7.14, "1000 eV": 4.5}, "its_peak": {"eV": 95, "Å²": 12.8}, "BEB_rate_coefficient_for_Maxwellian_electrons_m³_per_s": {"kT = 2 eV": {"value": 2.3e-16, "with_the_methods'_highest_and_lowest_ionisation_energies": [2e-16, 2.3e-16]}, "kT = 3 eV": {"value": 1.9e-15, "with_the_methods'_highest_and_lowest_ionisation_energies": [1.8e-15, 1.9e-15]}, "kT = 5 eV": {"value": 1.3e-14, "with_the_methods'_highest_and_lowest_ionisation_energies": [1.2e-14, 1.3e-14]}, "kT = 10 eV": {"value": 7.2e-14, "with_the_methods'_highest_and_lowest_ionisation_energies": [7.1e-14, 7.2e-14]}}, "on_G₀W₀'s_levels": {"G₀W₀_levels_[binding_eV,kinetic_eV,electrons,make-up]": [[8.8, 110.8, 1, "45% Co 3d, 29% Cl 3p"], [9.6, 77.6, 4, "68% Cl 3p, 24% Co 3d"], [9.9, 86.4, 1, "53% Cl 3p, 28% Co 3d"], [10.0, 121.4, 2, "58% Co 3d, 34% Cl 3p"], [10.6, 155.0, 2, "62% Co 3d"], [11.4, 165.1, 2, "74% Co 3d"], [11.6, 79.4, 1, "60% Cl 3p, 35% Co 3d"], [12.1, 127.0, 1, "58% Co 3d, 36% Cl 3p"], [15.6, 57.0, 2, "40% C 2s, 28% C 2p"], [15.9, 91.2, 2, "31% Co 3d, 24% C 2s"], [17.2, 55.5, 12, "66% O 2p, 29% C 2p"], [17.4, 49.5, 2, "37% O 2p, 29% C 2p"], [20.0, 72.8, 4, "57% O 2p, 20% O 2s"], [20.3, 62.7, 2, "40% O 2p, 26% C 2s"], [23.2, 15.7, 2, "93% Cl 3s"], [36.2, 79.6, 6, "57% O 2s"], [68.1, 113.8, 3, "99% Co 3p", "DFT's"], [71.2, 115.1, 3, "99% Co 3p", "DFT's"], [106.2, 60.0, 1, "97% Co 3s", "DFT's"], [109.1, 60.4, 1, "97% Co 3s", "DFT's"], [283.9, 435.4, 6, "99% C 1s", "DFT's"], [526.4, 793.7, 6, "100% O 1s", "DFT's"]], "BEB_cross_section_Å²": {"10 eV": 0.108, "12 eV": 0.755, "15 eV": 1.89, "20 eV": 4.18, "30 eV": 8.74, "50 eV": 13.3, "70 eV": 14.9, "100 eV": 15.4, "200 eV": 13.6, "500 eV": 8.73, "1000 eV": 5.51}, "its_peak": {"eV": 98, "Å²": 15.4}, "BEB_rate_coefficient_for_Maxwellian_electrons_m³_per_s": {"kT = 2 eV": 3.6e-16, "kT = 3 eV": 2.7e-15, "kT = 5 eV": 1.7e-14, "kT = 10 eV": 8.9e-14}, "agreement": "Its first level, at 8.81 eV, is within 1% of ωB97M-V's vertical ionisation energy. Its peak is 20% above that on Hartree–Fock's levels, and its rate at kT = 3 eV is 40% above theirs."}, "in_ωB97M-V": {"dipole_moment_D": 4.41, "mean_polarisability_Å³": 12.9}, "atoms_in_ωB97X-D3(BJ)_Å": "Co 0.000 0.000 0.000; Cl 0.438 -2.009 -0.650; C -1.836 0.444 0.346; O -2.929 0.650 0.535; C 0.486 1.443 -1.171; O 0.793 2.251 -1.895; C 0.809 0.600 1.635; O 1.310 0.900 2.600", "notes_on_the_results": {"doubts": ["The methods disagree on the spin of CoCl(CO)3: the singlet is lower in B2GP-PLYP-D3(BJ), by up to 0.07 eV. The relaxed CoCl(CO)3 is taken as the triplet in every method."]}, "run_times": ["ωB97X-D3(BJ) relaxations of a neutral species, with its vibrations, and its single points in four functionals and with spin–orbit coupling, and its ions at that structure, its Hartree–Fock orbitals and its dipole in small fields, in PySCF (8 atoms): 2,222 s on 8 vCPUs (AMD EPYC).", "ωB97X-D3(BJ) single points of a neutral and its cation, with the neutral's Hartree–Fock orbitals and G0W0 levels, in PySCF (8 atoms): 222 s on 8 vCPUs (AMD EPYC)."]}